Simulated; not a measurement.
{"formula": "Sr8As3PBr4", "space_group": "R-3m", "property": "band gap", "method": {"name": "HSE06, without phonons or spin–orbit coupling, but for the values that name the coupling", "program": "dft", "known_error": "In our tests on 150 semiconductors to which it gave 1 to 4 eV, HSE06 missed the measured gap by 0.3 eV on average, and was up to about 1 eV too narrow in ionic ones."}, "notes": ["Whether the gap is direct is left open, since the calculated cell is nearly 4 copies of a smaller one, whose bands it folds together.", "In our tests on 16 gaps under 4 eV, HSE06 with the coupling was 0.2 eV narrower than measured on average, and it can be 1 eV narrower in an ionic crystal."], "structure": {"cell": {"a": 9.018, "c": 21.968}, "sites": [["Sr", "6c", 0, 0, 0.2383], ["Sr", "18h", 0.165, 0.835, 0.5711], ["As", "9d", 0.5, 0, 0.5], ["P", "3b", 0, 0, 0.5], ["Br", "3a", 0, 0, 0], ["Br", "9e", 0.5, 0, 0]], "relaxed_in": "r²SCAN+rVV10", "starting_structure": "a calculated one from the Alexandria database"}, "values": {"band_gap_eV": 2.08, "gap_type": null, "least_direct_gap_eV": null, "band_gap_with_spin_orbit_eV": 2.02}, "ground_state": {"method": "r²SCAN+rVV10", "program": "dft", "energy_above_hull_meV_per_atom": 1, "band_gap_eV": 1.66, "magnetic_order": "none"}, "notes_on_the_results": {"notes": ["The gap with spin–orbit coupling is HSE06's, less the 0.06 eV that the coupling takes from the gap in r²SCAN on this structure."]}, "run_times": {"this_property": ["HSE06 single point with band energies (16 atoms, 3×3×3 k-mesh, bands at 3 k-points): 28 s on 16 vCPUs (AMD EPYC).", "r²SCAN single point, 2 runs (16 atoms): 9 s (3×3×3 k-mesh) and 16 s (80 k-points) on 4 vCPUs (AMD EPYC).", "r²SCAN single point with band energies (16 atoms, 3×3×3 k-mesh, bands at 35 k-points): 20 s on 16 vCPUs (AMD EPYC).", "r²SCAN single point with band energies (16 atoms, 3×3×3 k-mesh, bands at 3 k-points): 11 s on 4 vCPUs (AMD EPYC).", "r²SCAN+SOC single point with band energies (16 atoms, 3×3×3 k-mesh, with a search for the band edges over many further k-points): 10 s on 16 vCPUs (AMD EPYC).", "Together these used 18 vCPU-minutes.", "Of these, the runs added for a study of the band edges with spin–orbit coupling (methods run: r²SCAN, r²SCAN+SOC) used 10 vCPU-minutes.", "A calculation may also rest on runs that weren't added for it."]}}